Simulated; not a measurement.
{"series": "A molecule breaks one of a surface atom's bonds (the etchant: HF; the proton's relay: none; the surface: Si(100)-(2×1), with one F on each dimer atom; the site: 1; the bond: to *Si (a back bond); the atom's end groups: F; the atom's bonds to the solid: 3)", "what_changes": "the dopant", "about": "These values are gathered from the members' own records, and the series may have further members that aren't given here. A pair of members is compared in the methods that have both. The methods disagree on it if two put it in opposite orders, each by more than any stated margin, and it's otherwise too close to tell if one is within that margin. Signs are counted likewise. A percentage is null where the mean size is within the margin. Agreement between methods doesn't show that they're right.", "quantities": [{"quantity": "the barrier from the lowest earlier minimum on the surface to the saddle, in eV", "methods_and_checks": ["Plane-wave PAW DFT on slabs in VASP 6.6.1, with no zero-point terms. A learned potential proposed the structures, r²SCAN+rVV10 converged them, and any other method is a single point on those. Where 17 saddles from the same search were set against experiments, mostly for small molecules on silicon and metals, r²SCAN+rVV10's energy from the gas was off by 0.38 eV on average (70% of their mean size), and too low in 16. Against seven measured activation energies of eliminations from silanes, halodisilanes and germanes in the gas, r²SCAN+rVV10 with zero-point terms was off by 0.18 eV on average (8%), and missed our mark on the changes between like reactions (0.28 eV off, or about 100% of their mean size). On those molecules ωB97M-V (7%) and CCSD(T) (5%) met our marks. The highest step of one atom's removal didn't predict the measured activation energies of eight whole etches of Si and SiO₂, and missed our mark. Three of those, all by halogens or their atoms, had a stage for which no path to a stable product was found, and the other five were off by 0.8 eV on average (about 80%). These checks, and any counts of repeated searches, are from calculations in our DFT code, another code. The quickest 26 of 28 steps that were searched afresh in both codes had the same sort of outcome, though in one a search found only a part of the path. Their r²SCAN+rVV10 barriers and other energies differed by a mean 0.018 eV (under 2%), and by at most 0.05 eV but for two reaction energies (0.13 and 0.28 eV), whose searches probably found different products. The other 2 weren't compared. RPBE has no dispersion term, so can put a state that dispersion binds, as it does a large adsorbed molecule, far too high. The methods' agreement is therefore also counted without it. One dopant atom in so small a slab is very heavy doping (about 2% of its Si atoms), with no depletion layer. Where its carrier leaves the band for the reacting site, the k-mesh is coarse: in our DFT code a finer one lowered two such barriers on B-doped Si by 0.09 eV (6%). "], "members": [{"member": "As", "note": "Its own record lists a doubt.", "r²SCAN+rVV10": 1.62, "HSE06-D3(BJ)": 1.76, "rev-vdW-DF2": 1.54, "RPBE": 1.58}, {"member": "P", "note": "Its own record lists a doubt.", "r²SCAN+rVV10": 1.64, "HSE06-D3(BJ)": 1.78, "rev-vdW-DF2": 1.57, "RPBE": 1.59}], "agreement": {"margin": 0.03, "all methods but RPBE": {"on_each_member's_sign": {"agree": 2, "disagree": 0}, "on_each_pair's_order": {"agree": 0, "disagree": 0, "too_close_to_tell": 1}}, "all methods": {"on_each_member's_sign": {"agree": 2, "disagree": 0}, "on_each_pair's_order": {"agree": 0, "disagree": 0, "too_close_to_tell": 1}}, "HSE06-D3(BJ) against r²SCAN+rVV10": {"on_each_member's_sign": {"agree": 2, "disagree": 0}, "on_each_pair's_order": {"agree": 0, "disagree": 0, "too_close_to_tell": 1}, "mean_difference": 0.14, "mean_absolute_difference_as_percent_of_the_mean_size": 8.6, "mean_absolute_difference_in_changes_between_members_as_percent_of_their_mean_size": null}, "rev-vdW-DF2 against r²SCAN+rVV10": {"on_each_member's_sign": {"agree": 2, "disagree": 0}, "on_each_pair's_order": {"agree": 0, "disagree": 0, "too_close_to_tell": 1}, "mean_difference": -0.075, "mean_absolute_difference_as_percent_of_the_mean_size": 4.6, "mean_absolute_difference_in_changes_between_members_as_percent_of_their_mean_size": null}, "RPBE against r²SCAN+rVV10": {"on_each_member's_sign": {"agree": 2, "disagree": 0}, "on_each_pair's_order": {"agree": 0, "disagree": 0, "too_close_to_tell": 1}, "mean_difference": -0.045, "mean_absolute_difference_as_percent_of_the_mean_size": 2.8, "mean_absolute_difference_in_changes_between_members_as_percent_of_their_mean_size": null}}}, {"quantity": "the largest rise on the whole way from the reactants to the products, any desorption included, in eV", "methods_and_checks": ["Plane-wave PAW DFT on slabs in VASP 6.6.1, with no zero-point terms. A learned potential proposed the structures, r²SCAN+rVV10 converged them, and any other method is a single point on those. Where 17 saddles from the same search were set against experiments, mostly for small molecules on silicon and metals, r²SCAN+rVV10's energy from the gas was off by 0.38 eV on average (70% of their mean size), and too low in 16. Against seven measured activation energies of eliminations from silanes, halodisilanes and germanes in the gas, r²SCAN+rVV10 with zero-point terms was off by 0.18 eV on average (8%), and missed our mark on the changes between like reactions (0.28 eV off, or about 100% of their mean size). On those molecules ωB97M-V (7%) and CCSD(T) (5%) met our marks. The highest step of one atom's removal didn't predict the measured activation energies of eight whole etches of Si and SiO₂, and missed our mark. Three of those, all by halogens or their atoms, had a stage for which no path to a stable product was found, and the other five were off by 0.8 eV on average (about 80%). These checks, and any counts of repeated searches, are from calculations in our DFT code, another code. The quickest 26 of 28 steps that were searched afresh in both codes had the same sort of outcome, though in one a search found only a part of the path. Their r²SCAN+rVV10 barriers and other energies differed by a mean 0.018 eV (under 2%), and by at most 0.05 eV but for two reaction energies (0.13 and 0.28 eV), whose searches probably found different products. The other 2 weren't compared. RPBE has no dispersion term, so can put a state that dispersion binds, as it does a large adsorbed molecule, far too high. The methods' agreement is therefore also counted without it. One dopant atom in so small a slab is very heavy doping (about 2% of its Si atoms), with no depletion layer. Where its carrier leaves the band for the reacting site, the k-mesh is coarse: in our DFT code a finer one lowered two such barriers on B-doped Si by 0.09 eV (6%). "], "members": [{"member": "As", "note": "Its own record lists a doubt.", "r²SCAN+rVV10": 1.62, "HSE06-D3(BJ)": 1.76, "rev-vdW-DF2": 1.54, "RPBE": 1.58}, {"member": "P", "note": "Its own record lists a doubt.", "r²SCAN+rVV10": 1.64, "HSE06-D3(BJ)": 1.78, "rev-vdW-DF2": 1.57, "RPBE": 1.59}], "agreement": {"margin": 0.03, "all methods but RPBE": {"on_each_member's_sign": {"agree": 2, "disagree": 0}, "on_each_pair's_order": {"agree": 0, "disagree": 0, "too_close_to_tell": 1}}, "all methods": {"on_each_member's_sign": {"agree": 2, "disagree": 0}, "on_each_pair's_order": {"agree": 0, "disagree": 0, "too_close_to_tell": 1}}, "HSE06-D3(BJ) against r²SCAN+rVV10": {"on_each_member's_sign": {"agree": 2, "disagree": 0}, "on_each_pair's_order": {"agree": 0, "disagree": 0, "too_close_to_tell": 1}, "mean_difference": 0.14, "mean_absolute_difference_as_percent_of_the_mean_size": 8.6, "mean_absolute_difference_in_changes_between_members_as_percent_of_their_mean_size": null}, "rev-vdW-DF2 against r²SCAN+rVV10": {"on_each_member's_sign": {"agree": 2, "disagree": 0}, "on_each_pair's_order": {"agree": 0, "disagree": 0, "too_close_to_tell": 1}, "mean_difference": -0.075, "mean_absolute_difference_as_percent_of_the_mean_size": 4.6, "mean_absolute_difference_in_changes_between_members_as_percent_of_their_mean_size": null}, "RPBE against r²SCAN+rVV10": {"on_each_member's_sign": {"agree": 2, "disagree": 0}, "on_each_pair's_order": {"agree": 0, "disagree": 0, "too_close_to_tell": 1}, "mean_difference": -0.045, "mean_absolute_difference_as_percent_of_the_mean_size": 2.8, "mean_absolute_difference_in_changes_between_members_as_percent_of_their_mean_size": null}}}, {"quantity": "the saddle's energy from the gas, in eV", "methods_and_checks": ["Plane-wave PAW DFT on slabs in VASP 6.6.1, with no zero-point terms. A learned potential proposed the structures, r²SCAN+rVV10 converged them, and any other method is a single point on those. Where 17 saddles from the same search were set against experiments, mostly for small molecules on silicon and metals, r²SCAN+rVV10's energy from the gas was off by 0.38 eV on average (70% of their mean size), and too low in 16. Against seven measured activation energies of eliminations from silanes, halodisilanes and germanes in the gas, r²SCAN+rVV10 with zero-point terms was off by 0.18 eV on average (8%), and missed our mark on the changes between like reactions (0.28 eV off, or about 100% of their mean size). On those molecules ωB97M-V (7%) and CCSD(T) (5%) met our marks. The highest step of one atom's removal didn't predict the measured activation energies of eight whole etches of Si and SiO₂, and missed our mark. Three of those, all by halogens or their atoms, had a stage for which no path to a stable product was found, and the other five were off by 0.8 eV on average (about 80%). These checks, and any counts of repeated searches, are from calculations in our DFT code, another code. The quickest 26 of 28 steps that were searched afresh in both codes had the same sort of outcome, though in one a search found only a part of the path. Their r²SCAN+rVV10 barriers and other energies differed by a mean 0.018 eV (under 2%), and by at most 0.05 eV but for two reaction energies (0.13 and 0.28 eV), whose searches probably found different products. The other 2 weren't compared. RPBE has no dispersion term, so can put a state that dispersion binds, as it does a large adsorbed molecule, far too high. The methods' agreement is therefore also counted without it. One dopant atom in so small a slab is very heavy doping (about 2% of its Si atoms), with no depletion layer. Where its carrier leaves the band for the reacting site, the k-mesh is coarse: in our DFT code a finer one lowered two such barriers on B-doped Si by 0.09 eV (6%). "], "members": [{"member": "As", "note": "Its own record lists a doubt.", "r²SCAN+rVV10": 1.17, "HSE06-D3(BJ)": 1.42, "rev-vdW-DF2": 1.17, "RPBE": 1.56}, {"member": "P", "note": "Its own record lists a doubt.", "r²SCAN+rVV10": 1.18, "HSE06-D3(BJ)": 1.43, "rev-vdW-DF2": 1.18, "RPBE": 1.59}], "agreement": {"margin": 0.03, "all methods but RPBE": {"on_each_member's_sign": {"agree": 2, "disagree": 0}, "on_each_pair's_order": {"agree": 0, "disagree": 0, "too_close_to_tell": 1}}, "all methods": {"on_each_member's_sign": {"agree": 2, "disagree": 0}, "on_each_pair's_order": {"agree": 0, "disagree": 0, "too_close_to_tell": 1}}, "HSE06-D3(BJ) against r²SCAN+rVV10": {"on_each_member's_sign": {"agree": 2, "disagree": 0}, "on_each_pair's_order": {"agree": 0, "disagree": 0, "too_close_to_tell": 1}, "mean_difference": 0.25, "mean_absolute_difference_as_percent_of_the_mean_size": 21.3, "mean_absolute_difference_in_changes_between_members_as_percent_of_their_mean_size": null}, "rev-vdW-DF2 against r²SCAN+rVV10": {"on_each_member's_sign": {"agree": 2, "disagree": 0}, "on_each_pair's_order": {"agree": 0, "disagree": 0, "too_close_to_tell": 1}, "mean_difference": 0.0, "mean_absolute_difference_as_percent_of_the_mean_size": 0.0, "mean_absolute_difference_in_changes_between_members_as_percent_of_their_mean_size": null}, "RPBE against r²SCAN+rVV10": {"on_each_member's_sign": {"agree": 2, "disagree": 0}, "on_each_pair's_order": {"agree": 0, "disagree": 0, "too_close_to_tell": 1}, "mean_difference": 0.4, "mean_absolute_difference_as_percent_of_the_mean_size": 34.0, "mean_absolute_difference_in_changes_between_members_as_percent_of_their_mean_size": null}}}, {"quantity": "the adsorption energy, in eV", "methods_and_checks": ["Plane-wave PAW DFT on slabs in VASP 6.6.1, with no zero-point terms. A learned potential proposed the structures, r²SCAN+rVV10 converged them, and any other method is a single point on those. Where 17 saddles from the same search were set against experiments, mostly for small molecules on silicon and metals, r²SCAN+rVV10's energy from the gas was off by 0.38 eV on average (70% of their mean size), and too low in 16. Against seven measured activation energies of eliminations from silanes, halodisilanes and germanes in the gas, r²SCAN+rVV10 with zero-point terms was off by 0.18 eV on average (8%), and missed our mark on the changes between like reactions (0.28 eV off, or about 100% of their mean size). On those molecules ωB97M-V (7%) and CCSD(T) (5%) met our marks. The highest step of one atom's removal didn't predict the measured activation energies of eight whole etches of Si and SiO₂, and missed our mark. Three of those, all by halogens or their atoms, had a stage for which no path to a stable product was found, and the other five were off by 0.8 eV on average (about 80%). These checks, and any counts of repeated searches, are from calculations in our DFT code, another code. The quickest 26 of 28 steps that were searched afresh in both codes had the same sort of outcome, though in one a search found only a part of the path. Their r²SCAN+rVV10 barriers and other energies differed by a mean 0.018 eV (under 2%), and by at most 0.05 eV but for two reaction energies (0.13 and 0.28 eV), whose searches probably found different products. The other 2 weren't compared. RPBE has no dispersion term, so can put a state that dispersion binds, as it does a large adsorbed molecule, far too high. The methods' agreement is therefore also counted without it. One dopant atom in so small a slab is very heavy doping (about 2% of its Si atoms), with no depletion layer. Where its carrier leaves the band for the reacting site, the k-mesh is coarse: in our DFT code a finer one lowered two such barriers on B-doped Si by 0.09 eV (6%). "], "members": [{"member": "As", "note": "Its own record lists a doubt.", "r²SCAN+rVV10": -0.45, "HSE06-D3(BJ)": -0.34, "rev-vdW-DF2": -0.38, "RPBE": -0.02}, {"member": "P", "note": "Its own record lists a doubt.", "r²SCAN+rVV10": -0.46, "HSE06-D3(BJ)": -0.35, "rev-vdW-DF2": -0.38, "RPBE": -0.01}], "agreement": {"margin": 0.03, "all methods but RPBE": {"on_each_member's_sign": {"agree": 2, "disagree": 0}, "on_each_pair's_order": {"agree": 0, "disagree": 0, "too_close_to_tell": 1}}, "all methods": {"on_each_member's_sign": {"agree": 0, "disagree": 0, "too_close_to_tell": 2}, "on_each_pair's_order": {"agree": 0, "disagree": 0, "too_close_to_tell": 1}}, "HSE06-D3(BJ) against r²SCAN+rVV10": {"on_each_member's_sign": {"agree": 2, "disagree": 0}, "on_each_pair's_order": {"agree": 0, "disagree": 0, "too_close_to_tell": 1}, "mean_difference": 0.11, "mean_absolute_difference_as_percent_of_the_mean_size": 24.2, "mean_absolute_difference_in_changes_between_members_as_percent_of_their_mean_size": null}, "rev-vdW-DF2 against r²SCAN+rVV10": {"on_each_member's_sign": {"agree": 2, "disagree": 0}, "on_each_pair's_order": {"agree": 0, "disagree": 0, "too_close_to_tell": 1}, "mean_difference": 0.075, "mean_absolute_difference_as_percent_of_the_mean_size": 16.5, "mean_absolute_difference_in_changes_between_members_as_percent_of_their_mean_size": null}, "RPBE against r²SCAN+rVV10": {"on_each_member's_sign": {"agree": 0, "disagree": 0, "too_close_to_tell": 2}, "on_each_pair's_order": {"agree": 0, "disagree": 0, "too_close_to_tell": 1}, "mean_difference": 0.44, "mean_absolute_difference_as_percent_of_the_mean_size": 96.7, "mean_absolute_difference_in_changes_between_members_as_percent_of_their_mean_size": null}}}, {"quantity": "the reaction energy, in eV", "methods_and_checks": ["Plane-wave PAW DFT on slabs in VASP 6.6.1, with no zero-point terms. A learned potential proposed the structures, r²SCAN+rVV10 converged them, and any other method is a single point on those. Where 17 saddles from the same search were set against experiments, mostly for small molecules on silicon and metals, r²SCAN+rVV10's energy from the gas was off by 0.38 eV on average (70% of their mean size), and too low in 16. Against seven measured activation energies of eliminations from silanes, halodisilanes and germanes in the gas, r²SCAN+rVV10 with zero-point terms was off by 0.18 eV on average (8%), and missed our mark on the changes between like reactions (0.28 eV off, or about 100% of their mean size). On those molecules ωB97M-V (7%) and CCSD(T) (5%) met our marks. The highest step of one atom's removal didn't predict the measured activation energies of eight whole etches of Si and SiO₂, and missed our mark. Three of those, all by halogens or their atoms, had a stage for which no path to a stable product was found, and the other five were off by 0.8 eV on average (about 80%). These checks, and any counts of repeated searches, are from calculations in our DFT code, another code. The quickest 26 of 28 steps that were searched afresh in both codes had the same sort of outcome, though in one a search found only a part of the path. Their r²SCAN+rVV10 barriers and other energies differed by a mean 0.018 eV (under 2%), and by at most 0.05 eV but for two reaction energies (0.13 and 0.28 eV), whose searches probably found different products. The other 2 weren't compared. RPBE has no dispersion term, so can put a state that dispersion binds, as it does a large adsorbed molecule, far too high. The methods' agreement is therefore also counted without it. One dopant atom in so small a slab is very heavy doping (about 2% of its Si atoms), with no depletion layer. Where its carrier leaves the band for the reacting site, the k-mesh is coarse: in our DFT code a finer one lowered two such barriers on B-doped Si by 0.09 eV (6%). "], "members": [{"member": "As", "note": "Its own record lists a doubt.", "r²SCAN+rVV10": -0.77, "HSE06-D3(BJ)": -0.51, "rev-vdW-DF2": -0.61, "RPBE": -0.21}, {"member": "P", "note": "Its own record lists a doubt. It's to the lowest product found, which is at another bond or site than the path. The path's own is -0.66 eV in r²SCAN+rVV10.", "r²SCAN+rVV10": -0.82, "HSE06-D3(BJ)": -0.57, "rev-vdW-DF2": -0.67, "RPBE": -0.28}], "agreement": {"margin": 0.03, "all methods but RPBE": {"on_each_member's_sign": {"agree": 2, "disagree": 0}, "on_each_pair's_order": {"agree": 1, "disagree": 0}}, "all methods": {"on_each_member's_sign": {"agree": 2, "disagree": 0}, "on_each_pair's_order": {"agree": 1, "disagree": 0}}, "HSE06-D3(BJ) against r²SCAN+rVV10": {"on_each_member's_sign": {"agree": 2, "disagree": 0}, "on_each_pair's_order": {"agree": 1, "disagree": 0}, "mean_difference": 0.255, "mean_absolute_difference_as_percent_of_the_mean_size": 32.1, "mean_absolute_difference_in_changes_between_members_as_percent_of_their_mean_size": 20.0}, "rev-vdW-DF2 against r²SCAN+rVV10": {"on_each_member's_sign": {"agree": 2, "disagree": 0}, "on_each_pair's_order": {"agree": 1, "disagree": 0}, "mean_difference": 0.155, "mean_absolute_difference_as_percent_of_the_mean_size": 19.5, "mean_absolute_difference_in_changes_between_members_as_percent_of_their_mean_size": 20.0}, "RPBE against r²SCAN+rVV10": {"on_each_member's_sign": {"agree": 2, "disagree": 0}, "on_each_pair's_order": {"agree": 1, "disagree": 0}, "mean_difference": 0.55, "mean_absolute_difference_as_percent_of_the_mean_size": 69.2, "mean_absolute_difference_in_changes_between_members_as_percent_of_their_mean_size": 40.0}}}]}